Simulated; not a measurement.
{"film": "amorphous In–Ga oxide (In:Ga = 3:1)", "defect": "two H in an oxygen vacancy", "method": "Plane-wave PAW DFT in VASP 6.6.1, with the potentials In_d, Ga_d_GW, Zn, O and H, at 450 eV, in a periodic amorphous cell of about 72 metal atoms, made self-consistent at the one k-point (¼, ¼, ¼). Each run begins with a rough one in PBEsol, which in a charged cell gives a BRMIX warning, as it starts from neutral atoms. Every run is a single point at a structure that r²SCAN relaxed in our DFT code, in a cell that a learned potential had quenched. A defect's structure is a minimum from a search about one site. It needn't be the lowest there, nor its charge the stable one. The cell has one defect for about 100 O, and a uniform background cancels any charge. Its O are matched to the perfect film's by the least movement, which also names any vacant site, and a distance from the defect is from the nearest of that site and its H. r²SCAN and LAK are meta-GGAs, and HSE06 is a screened hybrid. A shift is a core electron's binding energy, as XPS sees it, less its element's mean in the perfect cell. An initial-state shift has no hole, and is that of the depth of r²SCAN's 1s level, for the metals too. A shift with the hole comes from the cost in total energy of taking an electron from one atom's O 1s, In 3d, Ga 2p or Zn 2p shell and out of the cell, while the valence electrons relax, without spin, and the atoms and the other core electrons are held. That cost less the 1s level's depth is set against its mean over eight O, or two atoms of that metal, drawn at random from the perfect cell, and the difference is added to the initial-state shift. A defect's cell is aligned with the perfect one on the levels of the half of the atoms that lie furthest from the defect. The atoms described are any hydroxyl's O, the nearest metal to any H on metal and, where electrons are trapped, the nearby metal or pair of metals whose spheres gain most s electrons in r²SCAN. Beside an H, those must also match the metals that hold the electrons in our DFT code. If that leaves no O or no metal, the most changed one is added, which is that within 4 Å whose 1s level the defect moves most, up or down. In, Ga and Zn count as bonded to O within 2.65, 2.35 and 2.5 Å, and to H within 2.45, 2.2 and 2.25, and H to O within 1.3. Sites with no such form, which can be most of them, give no value. Two sites that lead to one form count once, and a quantity is over those that have it in all its methods.", "film's_making": "The film is modelled by 8 cubic, periodic and stoichiometric cells of 180 atoms, with no surface and no hydrogen of their own. A learned potential cooled each from a melt, at 10 K/ps from 1,900 to 700 K, at no pressure. r²SCAN relaxed the cells to zero pressure, though a cube keeps a shear stress of about 1 GPa, and aged them: it put a vacancy (neutral, and +2) or a proton at each O, or a hydride beside each metal atom, relaxed, undid that and relaxed again, and kept any form that was over 0.04 eV lower with no O–O or metal–metal bond. A wider search can still find lower ones. A sputtered or ALD film isn't made so, and its structure may differ.", "known_errors": "An initial-state shift can have the wrong sign beside a defect: in our first 450 or so defects, r²SCAN's hole added 0.4 to 1.0 eV at a hydroxyl, and took 0.3 to 1.0 eV from a metal with trapped electrons, 0.2 ± 0.1 from a hydride's metal and 0.1 ± 0.2 from an O beside a vacancy. Beside a charged defect that was alone, with no free carriers, the shifts would be roughly 0.2 eV higher for each positive charge and lower for each negative one, which can be 100% of them, and that isn't added. The few drawn atoms leave the zero of the shifts with a hole unsure by about 0.04 eV, or 8% of a shift of 0.5 eV. In five defects' cells, a cutoff of 600 eV or four k-points moved r²SCAN's shifts by at most 0.01 eV, or 2% of their mean size. Between gases, such shifts were within about 5% of those of PySCF with all electrons, though each metal had only two or three gases. No larger cell was tried, and no second code has repeated a film.", "lab_check": "Against hydroxyls' measured O 1s shifts in eight crystalline hydroxides and oxyhydroxides, r²SCAN's were 14% (0.16 eV) off on average, mostly too small, which passes our bar of 25%. LAK's and HSE06's were 12% off. In amorphous InGaZnO₄, ZnGa₂O₄ and ZnAl₂O₄, seven separations of O 1s from a metal's line, less the same in that metal's own oxide, were 92% (0.23 eV) off in r²SCAN, which misses that bar, though the sources themselves scatter by 0.1 to 0.3 eV. The shifts of metal–metal bonds in GaSe and InSe had the right sign and were 33% too small, but are too few for a test. No shift at a vacancy or a hydride was checked.", "summary_of": "XPS shifts", "density_g/cm³": 6.51, "cells": 8, "the Ga 2p shift of the nearest metal to an H on metal at charge +2, with the hole, in eV": {"values": 5, "how_many_of_those_are_of_a_form_that": {"leaves a lasting rearrangement of the film": 1}, "mean": {"r²SCAN": 0.17, "LAK": 0.18, "HSE06": 0.17}, "standard_deviation": {"r²SCAN": 0.27, "LAK": 0.27, "HSE06": 0.29}, "least": {"r²SCAN": -0.18, "LAK": -0.18, "HSE06": -0.21}, "most": {"r²SCAN": 0.52, "LAK": 0.53, "HSE06": 0.54}}, "the Ga 2p shift of the nearest metal to an H on metal at charge 0, with the hole, in eV": {"values": 9, "mean": {"r²SCAN": -0.15, "LAK": -0.15, "HSE06": -0.17}, "standard_deviation": {"r²SCAN": 0.27, "LAK": 0.28, "HSE06": 0.28}, "least": {"r²SCAN": -0.73, "LAK": -0.73, "HSE06": -0.78}, "most": {"r²SCAN": 0.17, "LAK": 0.15, "HSE06": 0.15}, "mean_by_the_atom's_neighbours,_or_for_a_hydroxyl's_H_by_its_O's": {"3 O and 1 H (6 values)": {"r²SCAN": -0.21, "LAK": -0.22, "HSE06": -0.23}, "4 O and 1 H (3 values)": {"r²SCAN": -0.03, "LAK": -0.02, "HSE06": -0.05}}}, "the In 3d shift of the nearest metal to an H on metal at charge 0, with the hole, in eV": {"values": 7, "mean": {"r²SCAN": -0.11, "LAK": -0.11, "HSE06": -0.12}, "standard_deviation": {"r²SCAN": 0.24, "LAK": 0.25, "HSE06": 0.25}, "least": {"r²SCAN": -0.37, "LAK": -0.39, "HSE06": -0.39}, "most": {"r²SCAN": 0.17, "LAK": 0.2, "HSE06": 0.16}}, "the O 1s shift of a hydroxyl's O at charge +2, with the hole, in eV": {"values": 8, "how_many_of_those_are_of_a_form_that": {"leaves a lasting rearrangement of the film": 1}, "mean": {"r²SCAN": 1.69, "LAK": 1.82, "HSE06": 1.7}, "standard_deviation": {"r²SCAN": 0.45, "LAK": 0.47, "HSE06": 0.46}, "least": {"r²SCAN": 1.14, "LAK": 1.26, "HSE06": 1.14}, "most": {"r²SCAN": 2.41, "LAK": 2.56, "HSE06": 2.42}, "mean_by_the_atom's_neighbours,_or_for_a_hydroxyl's_H_by_its_O's": {"In2Ga (4 values)": {"r²SCAN": 1.78, "LAK": 1.92, "HSE06": 1.79}, "In3 (3 values)": {"r²SCAN": 1.56, "LAK": 1.68, "HSE06": 1.57}}}, "the O 1s shift of the most changed O within 4 Å at charge 0, with the hole, in eV": {"values": 8, "mean": {"r²SCAN": -0.24, "LAK": -0.25, "HSE06": -0.25}, "standard_deviation": {"r²SCAN": 0.27, "LAK": 0.28, "HSE06": 0.28}, "least": {"r²SCAN": -0.58, "LAK": -0.58, "HSE06": -0.61}, "most": {"r²SCAN": 0.23, "LAK": 0.25, "HSE06": 0.22}}, "the change from the perfect film in the mean initial-state shift of the O other than a hydroxyl's within 4 Å of the defect at charge +2, in eV": {"values": 8, "how_many_of_those_are_of_a_form_that": {"leaves a lasting rearrangement of the film": 1}, "mean": {"r²SCAN": 0.18}, "standard_deviation": {"r²SCAN": 0.07}, "least": {"r²SCAN": 0.08}, "most": {"r²SCAN": 0.27}}, "the change from the perfect film in the mean initial-state shift of the O within 4 Å of the defect at charge 0, in eV": {"values": 8, "mean": {"r²SCAN": 0.02}, "standard_deviation": {"r²SCAN": 0.03}, "least": {"r²SCAN": -0.02}, "most": {"r²SCAN": 0.07}}, "the change from the perfect film in the number of the cell's O other than a hydroxyl's with an initial-state shift of over +0.8 eV at charge +2": {"values": 8, "how_many_of_those_are_of_a_form_that": {"leaves a lasting rearrangement of the film": 1}, "mean": {"r²SCAN": 0.5}, "standard_deviation": {"r²SCAN": 1.07}, "least": {"r²SCAN": -1.0}, "most": {"r²SCAN": 2.0}}, "the change from the perfect film in the number of the cell's O with an initial-state shift of over +0.8 eV at charge 0": {"values": 8, "mean": {"r²SCAN": -0.12}, "standard_deviation": {"r²SCAN": 0.35}, "least": {"r²SCAN": -1.0}, "most": {"r²SCAN": 0.0}}}